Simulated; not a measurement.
{"property": "hyperfine couplings of a paramagnetic defect, as ESR and ENDOR would see them", "host": "4H-SiC", "formula": "SiC", "defect": "Ru on a site of Si", "symbol": "Ru_Si", "charge": 1, "spin_S": "1/2", "lies_on": "the hexagonal site of Si", "method": "Every coupling is calculated by DFT, and not measured, in the plane-wave PAW program VASP 6.6.1 (a patched build), with the tensors as in Szász, Hornos, Marsman and Gali (Phys. Rev. B 88, 075202). Each is under its method's name: the screened hybrid HSE06; DD-PBE0, an unscreened hybrid with a share of 1/ε∞ = 0.151 of exact exchange (with ε∞ from r²SCAN in our DFT code); the meta-GGA r²SCAN; or the GGA PBEsol. With less exact exchange a trapped carrier tends to spread further. The cell has 160 sites, on r²SCAN's lattice from our DFT code, with the Γ point alone, a cutoff of 400 eV and the PAW files C, Ru_sv_GW and Si_GW. The starting structure and the spin came from an earlier search over sites, shapes and spins, in r²SCAN and HSE06 in our DFT code. HSE06 relaxed it at that spin, aiming at forces under 0.05 eV/Å. Each method was then made self-consistent at that one structure and spin, from HSE06's orbitals. To show the one k-point's error, which is probably smaller in the hybrids, PBEsol was also run on a 2×2×2 Monkhorst–Pack mesh. The contact term includes VASP's perturbative term for the core's polarisation at C and Ru, which VASP finds with a GGA's potential in every method. It leaves out the frozen core's polarisation at Si. The calculation is scalar-relativistic, with no spin–orbit coupling, and so has no g shift and no orbital term. It has no vibrations either. Nuclear spins, moments and abundances are from EasySpin's table, after Stone (IAEA INDC(NDS)-0658 and 0650).", "lab_check": "For transition-metal guests' own nuclei, the method missed its check against 28 measured couplings: HSE06's median error in a coupling's size was 39%, with 8 within 30%. DD-PBE0's was 39%, r²SCAN's 51% and PBEsol's 48%. Even the 16 d³ and d⁵ ions of V to Fe, which have little orbital moment, were all too small in size in HSE06, by 30 to 57%. The 5 d⁷ and d⁸ ions of Co, Ni and Cu, whose orbital term is left out, were all too large, by 15 to 216%. For nuclei other than transition-metal guests' own, the method passed its check against 73 measured couplings of 45 centres: HSE06's median error in a coupling's size was 7%, with 65 within 30%. DD-PBE0's was 7%, r²SCAN's 10% and PBEsol's 19%. HSE06's median error in 16 measured quadrupole couplings' sizes was 8%, and 58 of 71 centres had the point group of their source's model. Signs weren't checked, and many of the measured values were read from abstracts or from others' tables. Another 8 measured centres have no finished calculation.", "known_error": "In tests in HSE06 on a few centres, the largest coupling of the atom with the most spin changed by up to 7% in a cell twice as large (5 centres, in SiC, AlN, Si₃N₄ and HfO₂), by up to 3% with a higher cutoff and finer grids (9 centres), and by under 1% when relaxed further (10). In the first two of those tests, weaker couplings changed by up to 11% and 6%. All of those were at the Γ point. For five more centres in smaller cells of InGaZnO₄, In₂O₃ and ZnO, three of them at a mean-value point, the higher cutoff and finer grids changed none by over 4%. In narrower gaps the spin reaches further, and the errors are larger: for Se⁺ in Si, in PBEsol, 512 sites on a mesh changed the nearest Si's coupling by about 20%, and a weaker one by over a factor of two. Each PAW file was tested on a few small radicals or free ions, against all-electron X2C in PySCF in the same functional, with the coupling's operator by our own code. Each isotope below has VASP's error in a for the worst test with s-like spin, and for the worst with pure p or d spin, whose a comes from polarisation alone, where there was such a test. Those errors are percentages of the all-electron HSE06 value, and a positive one lies on the side away from zero. With p or d spin, much of r²SCAN's and PBEsol's difference from HSE06 in a is this error in the core's treatment, so b and the atoms' spins compare the functionals more fairly. The field gradients weren't tested in that way. Quadrupole couplings of B, Zn, Ga, Ge and In may be somewhat off. Searching 47 defects again, with three times the random moves, found a state that was over 0.1 eV lower at 5 of their 154 stable charges (3%), all in oxides.", "definitions": "Couplings are for H = S·A·I, with the state's whole spin S, and include the sign of the isotope's magnetic moment. The isotropic part a is the contact term. The axial part b is half of the dipolar principal value of largest size, so an axial tensor has a + 2b along its axis and a − b across it. At g = 2, 28.0 MHz splits a line by 1 mT. Vzz is the electric field gradient's principal value of largest size, and η is |Vxx − Vyy|/|Vzz|. In the methods other than HSE06, b and Vzz are from the principal values whose axes lie nearest to HSE06's. An atom's spin is the net spin, in electrons, of all the space that is nearer to it than to any other atom, so a vacancy's is shared among its neighbours. The parts by angular momentum are those within its PAW sphere, which misses much of a diffuse orbital and can take in some of a neighbour's. Places are in Å from the defect's middle. They and the axes are in the Cartesian frame of the primitive cell below. A small v is a vacancy.", "notes": ["In PBEsol on the mesh a level is partly filled, or a filled one lies above an empty one, so there the state isn't a gapped ground state at this spin.", "In PBEsol the largest coupling of the atom with the most spin differs between the one k-point and the mesh by 37% of the larger, so the other methods' values may be rough too.", "Spin lies in the d shell of Ru. Except in high-spin d⁵ and octahedral d³, the missing orbital term can change its couplings by up to a factor of three, or even their sign.", "The quadrupole coupling of Ru may be somewhat off, through its PAW file."], "structure_in_HSE06": {"in_words": "One Ru lies on a 4-fold site of Si, with 4 C at 1.95 to 1.97 Å.", "atoms_as_element_x_y_z_spin": ["Ru 0.00 0.00 0.00 0.73", "C 0.01 -1.85 -0.62 0.02", "C -1.58 0.95 -0.64 0.02", "C 1.59 0.94 -0.65 0.02", "C 0.00 0.01 1.97 0.03"]}, "spin_on_all_atoms_by_element": {"HSE06": {"C": 0.14, "Ru": 0.73, "Si": 0.13}, "DD-PBE0": {"C": 0.18, "Ru": 0.67, "Si": 0.14}, "r²SCAN": {"C": 0.2, "Ru": 0.66, "Si": 0.15}, "PBEsol": {"C": 0.27, "Ru": 0.56, "Si": 0.17}, "PBEsol on the mesh": {"C": 0.27, "Ru": 0.56, "Si": 0.16}}, "isotopes": {"¹⁰¹Ru": {"I": "5/2", "γ/2π_MHz/T": -2.195, "Q_barn": 0.46, "natural_abundance_percent": 17.06, "tests_on_radicals": {"with pure d spin": {"all_electron_a_in_HSE06_MHz": 149, "VASP's_error_percent": {"HSE06": 1, "r²SCAN": 4, "PBEsol": 0}}}}, "²⁹Si": {"I": "1/2", "γ/2π_MHz/T": -8.465, "natural_abundance_percent": 4.6832, "tests_on_radicals": {"with s-like spin": {"all_electron_a_in_HSE06_MHz": -416, "VASP's_error_percent": {"HSE06": 1, "r²SCAN": -5, "PBEsol": 2}}, "with pure p spin": {"all_electron_a_in_HSE06_MHz": -145, "VASP's_error_percent": {"HSE06": 3, "r²SCAN": -15, "PBEsol": 8}}, "VASP's_error_in_b_in_HSE06_percent": -1}}, "¹³C": {"I": "1/2", "γ/2π_MHz/T": 10.708, "natural_abundance_percent": 1.07, "tests_on_radicals": {"with s-like spin": {"all_electron_a_in_HSE06_MHz": 288, "VASP's_error_percent": {"HSE06": 1, "r²SCAN": 9, "PBEsol": 5}}, "with pure p spin": {"all_electron_a_in_HSE06_MHz": 83.2, "VASP's_error_percent": {"HSE06": 5, "r²SCAN": 40, "PBEsol": 19}}, "VASP's_error_in_b_in_HSE06_percent": 3}}}, "about_the_shells": "No symmetry was imposed on the runs. The approximate point group has those of the crystal's operations that keep the nearby atoms within 0.07 Å (0.2 Å in a flexible network, if its bonds match), and the main spins and their couplings within 15%, in HSE06 or on a mesh if one was run. Spins and tensors are averaged over it, since the supercell and its k-point often have less symmetry than the defect. Where they split like nuclei by more than that, the group found is too low. A shell is the nuclei of one element that lie about as far from the defect's middle and whose principal values match within about 5% of the largest, by symmetry or by chance. Its values are their mean, and its place, neighbours and axis are those of one of them. Only the defect's own atoms, those with the most spin and the most strongly coupled are given, and none that lies nearly as close to the defect's image in the next cell. The values are for one frozen structure, whose spin can be gathered on fewer atoms than ESR finds. A real centre that hops or tunnels between like distortions shows their average, and one on another of the host's sites may differ.", "approximate_point_group": "C1", "shells": [{"nucleus": "¹⁰¹Ru", "count": 1, "role": "the defect's own and the one with the most spin in HSE06", "caution": "Some of these results are doubtful; see the notes after them.", "place_Å": "0.00 0.00 0.00", "neighbours": "4 C at 1.95 to 1.97 Å", "spin_on_each_atom": {"HSE06": 0.726, "DD-PBE0": 0.673, "r²SCAN": 0.657, "PBEsol": 0.565, "PBEsol on the mesh": 0.563}, "spin_in_its_sphere_in_HSE06": {"s": 0.005, "p": -0.005, "d": 0.697, "f": -0.001}, "isotropic_a_MHz": {"HSE06": 47.6, "DD-PBE0": 43.1, "r²SCAN": 42.5, "PBEsol": 27.1, "PBEsol on the mesh": 26.6}, "core's_part_of_a_in_HSE06_MHz": 18.8, "axial_b_MHz": {"HSE06": 26.1, "DD-PBE0": 25.8, "r²SCAN": 23.0, "PBEsol": 24.5}, "principal_values_in_HSE06_MHz": [46.0, -2.95], "quadrupole_coupling_eQVzz/h_MHz": {"HSE06": -154, "DD-PBE0": -152, "r²SCAN": -143, "PBEsol": -142, "PBEsol on the mesh": -59.8}, "η_in_HSE06": 0.91, "notes_on_the_results": {"caution": ["Between the one k-point and the mesh, PBEsol differs by over a third in this shell's largest hyperfine coupling and quadrupole coupling, so every method is rough there."]}}, {"nucleus": "²⁹Si", "count": 1, "place_Å": "0.01 -1.77 -2.54", "from_the_nearest_atom_with_the_most_spin_Å": 3.1, "neighbours": "4 C at 1.87 to 1.92 Å", "spin_on_each_atom": {"HSE06": 0.018, "DD-PBE0": 0.018, "r²SCAN": 0.019, "PBEsol": 0.018, "PBEsol on the mesh": 0.017}, "spin_in_its_sphere_in_HSE06": {"s": 0.004, "p": 0.011, "d": 0.002}, "isotropic_a_MHz": {"HSE06": -31.4, "DD-PBE0": -31.0, "r²SCAN": -33.7, "PBEsol": -29.5, "PBEsol on the mesh": -26.1}, "axial_b_MHz": {"HSE06": -4.0, "DD-PBE0": -3.99, "r²SCAN": -4.02, "PBEsol": -3.63, "PBEsol on the mesh": -3.44}, "principal_values_in_HSE06_MHz": [-39.4, -27.5, -27.3], "axis_of_b_in_HSE06": "0.04 0.08 1.00"}, {"nucleus": "²⁹Si", "count": 1, "place_Å": "-3.10 0.00 0.03", "from_the_nearest_atom_with_the_most_spin_Å": 3.1, "neighbours": "4 C at 1.88 to 1.91 Å", "spin_on_each_atom": {"HSE06": 0.019, "DD-PBE0": 0.019, "r²SCAN": 0.02, "PBEsol": 0.018, "PBEsol on the mesh": 0.017}, "spin_in_its_sphere_in_HSE06": {"s": 0.003, "p": 0.012, "d": 0.001}, "isotropic_a_MHz": {"HSE06": -28.3, "DD-PBE0": -27.6, "r²SCAN": -30.5, "PBEsol": -25.7, "PBEsol on the mesh": -21.3}, "axial_b_MHz": {"HSE06": -4.21, "DD-PBE0": -4.2, "r²SCAN": -4.23, "PBEsol": -3.8, "PBEsol on the mesh": -3.69}, "principal_values_in_HSE06_MHz": [-36.7, -24.2, -24.0], "axis_of_b_in_HSE06": "0.84 0.44 -0.33"}, {"nucleus": "²⁹Si", "count": 1, "place_Å": "3.11 0.00 0.03", "from_the_nearest_atom_with_the_most_spin_Å": 3.11, "neighbours": "4 C at 1.88 to 1.91 Å", "spin_on_each_atom": {"HSE06": 0.018, "DD-PBE0": 0.019, "r²SCAN": 0.019, "PBEsol": 0.018, "PBEsol on the mesh": 0.017}, "spin_in_its_sphere_in_HSE06": {"s": 0.003, "p": 0.012, "d": 0.001}, "isotropic_a_MHz": {"HSE06": -24.4, "DD-PBE0": -23.2, "r²SCAN": -26.0, "PBEsol": -20.3, "PBEsol on the mesh": -20.5}, "axial_b_MHz": {"HSE06": -4.26, "DD-PBE0": -4.3, "r²SCAN": -4.36, "PBEsol": -4.01, "PBEsol on the mesh": -3.61}, "principal_values_in_HSE06_MHz": [-32.9, -20.2], "axis_of_b_in_HSE06": "0.81 -0.43 0.40"}, {"nucleus": "²⁹Si", "count": 1, "caution": "Some of these results are doubtful; see the notes after them.", "place_Å": "-1.54 0.90 -2.55", "from_the_nearest_atom_with_the_most_spin_Å": 3.11, "neighbours": "4 C at 1.87 to 1.91 Å", "spin_on_each_atom": {"HSE06": 0.011, "DD-PBE0": 0.012, "r²SCAN": 0.012, "PBEsol": 0.014, "PBEsol on the mesh": 0.011}, "spin_in_its_sphere_in_HSE06": {"s": 0.002, "p": 0.006, "d": 0.001}, "isotropic_a_MHz": {"HSE06": -16.9, "DD-PBE0": -18.3, "r²SCAN": -19.6, "PBEsol": -23.3, "PBEsol on the mesh": -14.4}, "axial_b_MHz": {"HSE06": -2.4, "DD-PBE0": -2.58, "r²SCAN": -2.59, "PBEsol": -2.98, "PBEsol on the mesh": -2.19}, "principal_values_in_HSE06_MHz": [-14.6, -14.3], "axis_of_b_in_HSE06": "0.17 0.04 0.98", "notes_on_the_results": {"caution": ["Between the one k-point and the mesh, PBEsol differs by over a third in this shell's largest hyperfine coupling, so every method is rough there."]}}, {"nucleus": "²⁹Si", "count": 1, "caution": "Some of these results are doubtful; see the notes after them.", "place_Å": "-1.57 -2.68 0.03", "from_the_nearest_atom_with_the_most_spin_Å": 3.11, "neighbours": "4 C at 1.87 to 1.90 Å", "spin_on_each_atom": {"HSE06": 0.01, "DD-PBE0": 0.011, "r²SCAN": 0.012, "PBEsol": 0.014, "PBEsol on the mesh": 0.011}, "spin_in_its_sphere_in_HSE06": {"s": 0.002, "p": 0.006, "d": 0.001}, "isotropic_a_MHz": {"HSE06": -15.3, "DD-PBE0": -16.6, "r²SCAN": -18.1, "PBEsol": -21.1, "PBEsol on the mesh": -11.9}, "axial_b_MHz": {"HSE06": -2.35, "DD-PBE0": -2.54, "r²SCAN": -2.56, "PBEsol": -2.98, "PBEsol on the mesh": -2.23}, "principal_values_in_HSE06_MHz": [-13.2, -12.8], "axis_of_b_in_HSE06": "0.81 0.54 -0.23", "notes_on_the_results": {"caution": ["Between the one k-point and the mesh, PBEsol differs by over a third in this shell's largest hyperfine coupling, so every method is rough there."]}}, {"nucleus": "²⁹Si", "count": 1, "place_Å": "0.00 -1.80 2.55", "from_the_nearest_atom_with_the_most_spin_Å": 3.12, "neighbours": "4 C at 1.88 to 1.90 Å", "spin_on_each_atom": {"HSE06": 0.014, "DD-PBE0": 0.015, "r²SCAN": 0.015, "PBEsol": 0.015, "PBEsol on the mesh": 0.014}, "spin_in_its_sphere_in_HSE06": {"s": 0.001, "p": 0.01, "d": 0.002}, "isotropic_a_MHz": {"HSE06": -10.7, "DD-PBE0": -9.39, "r²SCAN": -11.5, "PBEsol": -7.17, "PBEsol on the mesh": -7.64}, "axial_b_MHz": {"HSE06": -3.85, "DD-PBE0": -3.9, "r²SCAN": -3.88, "PBEsol": -3.65, "PBEsol on the mesh": -3.03}, "principal_values_in_HSE06_MHz": [-18.4, -7.04, -6.71], "axis_of_b_in_HSE06": "0.07 0.96 -0.26"}, {"nucleus": "¹³C", "count": 3, "place_Å": "-1.58 0.95 -0.64", "from_the_nearest_atom_with_the_most_spin_Å": 1.95, "neighbours": "3 Si at 1.90 to 1.91 Å and 1 Ru at 1.95 Å", "spin_on_each_atom": {"HSE06": 0.018, "DD-PBE0": 0.024, "r²SCAN": 0.024, "PBEsol": 0.034, "PBEsol on the mesh": 0.035}, "spin_in_its_sphere_in_HSE06": {"s": -0.001, "p": 0.003}, "isotropic_a_MHz": {"DD-PBE0": -9.35, "r²SCAN": -5.68, "PBEsol": -6.08, "PBEsol on the mesh": -6.02}, "core's_part_of_a_in_HSE06_MHz": -1.15, "axial_b_MHz": {"HSE06": 3.8, "DD-PBE0": 3.87, "r²SCAN": 3.99, "PBEsol": 3.86, "PBEsol on the mesh": 2.58}, "principal_values_in_HSE06_MHz": [-15.4, -13.8, -3.2], "axis_of_b_in_HSE06": "-0.59 -0.43 0.69"}], "agreement_between_methods": {"about": "Each is against HSE06. The overlap is 1 − Σ|s − s′|/Σ(|s| + |s′|) over all atoms, and is 1 where their spins are the same. The counts and the mean are over the shells above that have a principal value of 5 MHz or more in HSE06, and the mean is of the changes' sizes, in the principal value whose axis lies nearest to that of HSE06's largest.", "DD-PBE0": {"overlap_of_the_atoms'_spins": 0.95, "shells_with_the_same_sign_of_a": "8 of 8", "same_strongest_shell": true, "mean_change_in_the_largest_principal_value_percent": 6}, "r²SCAN": {"overlap_of_the_atoms'_spins": 0.93, "shells_with_the_same_sign_of_a": "8 of 8", "same_strongest_shell": true, "mean_change_in_the_largest_principal_value_percent": 12}, "PBEsol": {"overlap_of_the_atoms'_spins": 0.84, "shells_with_the_same_sign_of_a": "8 of 8", "same_strongest_shell": true, "mean_change_in_the_largest_principal_value_percent": 22}}, "host_crystal": {"space_group": "P6_3mc", "primitive_cell_Å": ["3.0779 0.0000 0.0000", "-1.5390 2.6655 0.0000", "0.0000 0.0000 10.0772"], "supercell_matrix": [[0, 4, 0], [2, -1, -1], [-5, -2, 0]], "nearest_image_Å": 12.3}, "run_times": ["a rough start in PBEsol or PBEsol+U, an HSE06 relaxation, and the couplings in HSE06 and then in the three other methods, and in PBEsol on a mesh, in VASP (160 atoms): 3,725 s on 16 vCPUs (Intel Xeon)."]}